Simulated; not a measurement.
{"step": "Ir(C2H4)2(acac)* → Ir(CH3C(O)CC(CH3)O)(C2H4)2* + H*", "covered_by": "NH*, 14 in the cell, or 7.7 a nm²", "abbreviations": {"acac": "acetylacetonate, C5H7O2"}, "face": "Ir(211)", "about": "Part of a network of reactions for the thermal atomic layer deposition of Ir on itself. The slab was cut from the crystal at rev-vdW-DF2's lattice (a = 3.859 Å), and is 8.5 Å thick, with its lowest 50% of atoms held. It has (111) terraces three atoms wide, between (100) steps. In rev-vdW-DF2's tests of this slab with Cl, CO and an adatom, a finer k-mesh than the energies' moved an energy of adsorption by up to 0.008 eV (0.4%), a wider cell (where the site was the same) by 0.009 eV (0.5%), and more held layers by 0.02 eV (1.2%), where the percentages are of those energies' mean size.", "method": "Plane-wave PAW DFT in our DFT code. rev-vdW-DF2 made the structures and vibrations, from starts that learned potentials proposed, and r²SCAN+rVV10, optB88-vdW and RPBE are single points on those structures. optB88-vdW is close kin to rev-vdW-DF2, so their agreement shows little. RPBE has no dispersion, so it binds large fragments too weakly, to the slab and to each other. A star marks what is adsorbed. Energies are electronic, with no zero-point energy unless they say so. PET-MAD ran with D3 dispersion. The slab is Ir120, with its lowest 60 atoms held, in a cell of 1.82 nm² by 27.5 Å, with a dipole correction. Its k-mesh is 2×2 shifted for structures and 2×2 shifted for energies, which are extrapolated from a Gaussian smearing of 0.2 eV. Each energy had a search for lower electronic states. rev-vdW-DF2's also tested for a magnet, and the other methods have spin only where it found one. In a bond or a structure the slab's atoms are marked (s) and the layer's (l), and z is from the slab's highest atom under the layer alone. Atoms count as bonded within 1.22 times the sum of their covalent radii plus 0.1 Å, and hollows of different stacking aren't told apart. Wavenumbers are with the slab held still, so by the reduced mass the stretch of a bond to one of its atoms is too low, by up to about half where that atom is much the lighter. The layer is held still too, so the stretch of a heavy atom's bond to one of its light atoms can be several times too low. The layer's copies are spectators, and whatever the equation names is added to them. Every structure has that same count, which stay whole on the slab but are arranged anew, and its energy is taken against the layer alone, as its own search arranged it, which needn't be the lowest way. What is added can squeeze the spectators into the rest of a small cell, which can cost more than on a wide face at this coverage. Only a metal atom that is added, bare or in a complex, may bond to spectators, and not if one of its ligands is their like. Any other bond to one counts as another species, and so as another step. Whether such a layer would form, or last at a process's temperature, isn't tested here. Each reactant and product is at its lowest found, in a cell of its own with the whole layer. But Ir(C2H4)2(acac)* was sought by landing the free molecule, so a lower form may lie behind a barrier. A path may pass through such a form, and the values still count from the given one.", "the_layer_alone_in_rev-vdW-DF2": {"copies_by_their_bonds": {"N to 2 Ir": 7, "N to 3 Ir": 7}}, "search": "The learned potential PET-MAD began 18 scans and 40 guesses with the bonds half made, tried tops in 64 further arrangements of the spectators, and refined the lowest. Another search began from a low pose of Ir(C2H4)2(acac)* that DFT had relaxed, and DFT also tried pulling that apart. DFT tried only the lowest few paths, and a lower one may exist. Moves between sites, of the spectators too, are taken to be faster than the step.", "known_errors": ["Against 15 barriers of small molecules on Ru, Rh, Ir and NiAl, derived from measurements (three are those of functionals that match molecular beams, one of them RPBE), the mean absolute error was 0.41 eV (46% of the mean size) in rev-vdW-DF2, 0.50 (55%) in r²SCAN+rVV10, 0.35 (39%) in optB88-vdW and 0.16 (18%) in RPBE. On average rev-vdW-DF2 put the 7 from the gas 0.56 eV (77%) too low, the 5 splittings on the surface 0.29 eV (31%) too low and the 3 recombinations 0.28 eV (22%) too high. In rev-vdW-DF2, 29 differences between them of over 0.2 eV (0.87 on average) were 58% off, and 86% had the right sign. So rev-vdW-DF2 missed our pass mark (0.2 eV and 25%, with differences under 50% off and 85% right in sign). RPBE met it. Trends between faces are barely tested. No measured case had a halogen, a precursor or a large ligand, or was on Mo or a silicide.", "In all 26 whole reactions that were checked against tabulated enthalpies (of metal halides, carbonyls and RuO₄), all four methods put the way from the gaseous precursor to the film too far uphill, by a mean 1.6 to 1.9 eV a molecule (47% to 57% of the mean size). Their spread doesn't show this error, and how it's shared among the steps is unknown.", "That check is of clean faces. Among spectators only two values were checked, water's binding among O on Ru and CO's barrier to burning among O on Rh (with 0.44 of a layer, against the measured 0.5), and the mean absolute error was 0.18 eV (20% of the mean size) in rev-vdW-DF2, 0.33 (37%) in r²SCAN+rVV10, 0.18 (21%) in optB88-vdW and 0.27 (30%) in RPBE. These are too few for a pass.", "A lower arrangement may exist. A fragment that is no step's reactant has seldom had such a start.", "Of 161 random states and tops on covered faces, a search twice as long from another seed found one lower by over 0.1 eV for 29 (18%), by 1.12 eV at most, and only a higher one for 25. It found one for 1 of the 2 that had none.", "In 14 random cases with no spin in the narrower cells, VASP's r²SCAN+rVV10 gave the saddles' heights over their two ends within 0.008 eV of this program's on average (1.0% of their mean size), and 0.04 eV at worst."], "outcome": "The top is a saddle that was converged on DFT's forces, with a negative curvature along its mode. DFT relaxations from its two sides gave the structures before and after it. Those could stop at 0.05 eV/Å, so either may be a shelf and no true minimum.", "top_above_the_reactants_eV": {"covered": {"rev-vdW-DF2": 1.81, "r²SCAN+rVV10": 1.49, "optB88-vdW": 2.07, "RPBE": 3.14, "range": "1.65 eV, 78% of their mean size (0.58 eV without RPBE)"}, "clean": {"rev-vdW-DF2": 0.83, "r²SCAN+rVV10": 0.93, "optB88-vdW": 0.8, "RPBE": 0.57}}, "top_above_the_free_molecule_eV": {"covered": {"rev-vdW-DF2": 0.35, "r²SCAN+rVV10": -0.28, "optB88-vdW": 0.39, "RPBE": 3.62, "range": "3.90 eV, 336% of their mean size (0.67 eV without RPBE)", "signs": "differ"}, "clean": {"rev-vdW-DF2": -2.37, "r²SCAN+rVV10": -2.98, "optB88-vdW": -2.3, "RPBE": 0.11}}, "rise_of_the_top_from_the_clean_face_eV": {"rev-vdW-DF2": 2.72, "r²SCAN+rVV10": 2.71, "optB88-vdW": 2.69, "RPBE": 3.52, "range": "0.83 eV, 29% of their mean size (0.03 eV without RPBE)", "signs": "agree"}, "rates": {"about": "By transition-state theory, at kT/h over the highest in free energy of the top and the two sides, with no tunnelling, diffusion or count of equivalent paths. Where two fragments meet, a constant is per site, and is to be multiplied by both coverages. The adsorbate's atoms vibrate harmonically on a rigid slab, with imaginary modes and those under 50 cm⁻¹ raised to that, which understates the entropy of what is loosely bound. They leave out the layer's own vibrations and the entropy of its arrangements. The products apart have no energy here, so no rise to them is counted.", "°C": [200, 300, 400], "forward": {"rev-vdW-DF2_zero_point_change_to_the_top_eV": -0.17, "rev-vdW-DF2_prefactor_over_the_top_at_300_°C_per_s": "2.6e+11", "log10_rate_constant_per_s": {"rev-vdW-DF2": [-6.1, -3.0, -0.8], "r²SCAN+rVV10": [-2.8, -0.3, 1.5], "optB88-vdW": [-8.9, -5.3, -2.8], "RPBE": [-20.3, -14.7, -10.8], "range": [17.5, 14.4, 12.3], "range_without_RPBE": [6.1, 5.0, 4.3]}}, "from_the_gas": {"about": "Of an ideal gas that is trapped at every collision, and then either leaves or takes this step, on 15 sites a nm². It assumes a free way to where the path begins, which may be a ready hole in the layer, so the real chance may be orders of magnitude lower.", "collisions_per_site_and_s_at_10_Pa": [4300.0, 3900.0, 3600.0], "log10_chance_per_collision_if_the_way_in_is_free": {"rev-vdW-DF2": [-9.9, -9.3, -8.9], "r²SCAN+rVV10": [-3.2, -3.8, -4.2], "optB88-vdW": [-10.3, -9.6, -9.2], "RPBE": [-44.7, -38.1, -33.4], "range": [41.5, 34.3, 29.2], "range_without_RPBE": [7.1, 5.8, 5.0]}}}, "in_rev-vdW-DF2": {"apart": {"Ir(C2H4)2(acac)*": "no bond to the slab; Ir to a spectator's N"}, "along_the_path": {"before": {"eV_against_the_top_on_the_structures_mesh": -0.49, "parting_C20–H21_Å": 1.1, "bonded": "Ir to 1 Ir; C to 1 Ir (×2)"}, "top": {"eV_against_the_top_on_the_structures_mesh": 0.0, "parting_C20–H21_Å": 1.53, "bonded": "Ir to 1 Ir; C to 2 Ir; H to 1 Ir; C to 1 Ir"}, "after": {"eV_against_the_top_on_the_structures_mesh": -0.7, "parting_C20–H21_Å": 2.9, "bonded": "Ir to 1 Ir; C to 2 Ir; H to 2 Ir; C to 1 Ir"}}, "at_the_top": {"bonds_to_the_slab_Å": {"Ir1–Ir(s)": [2.93], "C20–Ir(s)": [2.12, 2.18], "H21–Ir(s)": [1.66], "C22–Ir(s)": [2.19]}, "own_bonds_Å": {"Ir1–C2": 2.12, "Ir1–C5": 2.15, "C2–C5": 1.41, "Ir1–C8": 2.1, "Ir1–C11": 2.12, "C8–C11": 1.43, "C14–C18": 1.5, "Ir1–O19": 2.14, "C18–O19": 1.27, "C18–C20": 1.45, "C20–C22": 1.49, "C22–C23": 1.51, "Ir1–O27": 2.03, "C22–O27": 1.34}, "bader_charge_e": -0.29, "bader_charges_e": {"Ir1": 0.78, "C2": -0.09, "C5": -0.11, "C8": -0.07, "C11": -0.1, "C14": -0.01, "C18": 0.8, "O19": -1.1, "C20": -0.24, "C22": 0.56, "C23": 0.01, "O27": -1.05}, "work_function_eV": {"the_layer_alone": 3.64, "with_it": 3.74}, "wavenumbers_cm-1": "858i 33 59 66 78 99 118 139 149 154 173 180 195 206 215 230 245 279 288 326 359 420 439 453 482 494 516 529 586 588 602 668 755 778 807 816 826 900 907 927 939 961 982 993 1003 1007 1011 1022 1171 1173 1174 1184 1200 1214 1270 1344 1348 1396 1408 1409 1417 1420 1423 1435 1462 1482 1904 2904 2905 2963 2986 2987 3001 3002 3010 3025 3032 3058 3069 3090 3094", "to_the_nearest_spectators_Å": ["H26–H(l) 2.20", "O27–H(l) 2.28", "H13–H(l) 2.41"], "structure_Å": "Ir1 0.00 0.00 2.60; C2 -1.47 -1.05 3.71; H3 -1.06 -1.61 4.55; H4 -2.26 -0.33 3.98; C5 -1.44 -1.59 2.41; H6 -2.20 -1.33 1.67; H7 -0.96 -2.56 2.23; C8 1.35 -0.65 4.07; H9 0.88 -1.12 4.94; H10 2.02 0.18 4.31; C11 1.56 -1.40 2.87; H12 2.44 -1.18 2.25; H13 1.24 -2.44 2.81; C14 -2.49 3.65 2.58; H15 -3.47 3.20 2.34; H16 -2.45 3.81 3.68; H17 -2.40 4.62 2.07; C18 -1.38 2.71 2.21; O19 -1.51 1.51 2.64; C20 -0.20 3.15 1.50; H21 -0.07 4.68 1.57; C22 1.15 2.58 1.76; C23 2.29 3.56 1.92; H24 2.31 3.86 2.98; H25 3.26 3.09 1.68; H26 2.16 4.44 1.28; O27 1.39 1.48 2.47; Ir(s) 0.73 -0.75 -0.14; Ir(s) 0.30 1.96 -0.17; Ir(s) -0.29 4.65 -0.08; H(l) 4.08 5.46 1.55; H(l) 2.85 1.09 0.76; H(l) 1.75 -4.72 2.20"}}, "notes": ["Ir(C2H4)2(acac)* is bound differently on the clean face (Ir to 2 Ir; C to 1 Ir (×3); H to 1 Ir; O to 1 Ir (×2)), so the two faces' values are of unlike states.", "The two faces' tops are bound in unlike ways, so their difference includes a change of path.", "In RPBE the reactant lies above the free molecule at this structure, so barriers and rates from that state mean little there."], "doubts": ["Some of these results are doubtful; see the notes after them."], "notes_on_the_results": {"doubts": ["On PET-MAD 16 of 112 starts of Ir(C2H4)2(acac)* on the clean face broke up, so it may split as it lands. Its state is only the lowest that stayed whole."]}, "run_times": ["a search for a fragment's layers with the learned potential PET-MAD (200 atoms): 4,865 s on 16 vCPUs (AMD EPYC).", "anneals by molecular dynamics, and relaxations with a learned potential, and not DFT (148 atoms): 34 s on one shared H100.", "relaxations with a learned potential, and not DFT (148 atoms): 1 s on one shared H100.", "rev-vdW-DF2 relaxation of a slab in our DFT code, 4 runs (148 atoms): 391 to 1,111 s each on 16 vCPUs (AMD EPYC, Intel Xeon).", "rev-vdW-DF2 single point on a slab in our DFT code, with a search for lower electronic states, 4 runs (148 to 175 atoms): 205 to 693 s each on 16 vCPUs (AMD EPYC, Intel Xeon).", "a search for a fragment's poses with the learned potential PET-MAD (147 atoms): 2,318 s on 16 vCPUs (AMD EPYC).", "a search for a step's saddles with the learned potential PET-MAD, 3 runs (147 to 175 atoms): 3,023 to 5,122 s each on 16 vCPUs (Intel Xeon).", "a search for a fragment's poses among spectators with the learned potential PET-MAD (175 atoms): 2,893 s on 16 vCPUs (AMD EPYC).", "rev-vdW-DF2 search for a saddle and its ends in our DFT code, with the learned potential PET-MAD choosing the steps, 3 runs (175 atoms): 2,864 to 14,440 s each on 16 vCPUs (AMD EPYC, Intel Xeon).", "r²SCAN+rVV10 single point on a slab in our DFT code, with a search for lower electronic states, 2 runs (148 to 175 atoms): 312 to 484 s each on 16 vCPUs (AMD EPYC, Intel Xeon).", "optB88-vdW single point on a slab in our DFT code, with a search for lower electronic states, 2 runs (148 to 175 atoms): 103 to 196 s each on 16 vCPUs (AMD EPYC, Intel Xeon).", "RPBE single point on a slab in our DFT code, with a search for lower electronic states, 2 runs (148 to 175 atoms): 74 to 128 s each on 16 vCPUs (AMD EPYC, Intel Xeon).", "rev-vdW-DF2 force constants of an adsorbate by finite differences in our DFT code, 5 runs (175 atoms): 1,374 to 4,843 s each on 16 vCPUs (AMD EPYC, Intel Xeon)."]}